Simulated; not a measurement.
{"property": "adsorption energy", "adsorbate": "HNMe2", "adsorbate_name": "dimethylamine", "adsorbate_formula": "C2H7N", "surface": "amorphous SiO₂ with 4.1 OH per nm²", "series": ["Adsorption of ammonia and the methylamines on amorphous SiO₂ with 4.1 OH per nm², changing the number of methyl groups", "Adsorption of the secondary amines on amorphous SiO₂ with 4.1 OH per nm², changing the alkyl groups", "Adsorption of HNMe2 on hydroxylated amorphous oxides, changing the oxide", "Adsorption of HNMe2 on hydroxylated SiO₂, changing its form and face", "Adsorption of HNMe2 on the metals, nitrides and oxides that meet in selective deposition, changing the surface", "Adsorption of HNMe2 on amorphous SiO₂, changing how the surface is ended"], "definition": "The energy of the slab with one adsorbate, less those of the relaxed clean slab and the free adsorbate, so that a negative one means binding. It has no zero-point, thermal or spin–orbit term.", "method": "Plane-wave PAW DFT, with a dipole correction and Gaussian smearing of 0.01 eV, extrapolated to none. r²SCAN+rVV10 relaxed the slabs at a cutoff of 570 eV with the Γ point. rev-vdW-DF2, RPBE-D3, HSE06-D3 and ωB97M-V are self-consistent single points on those structures, at 510 eV (570 for ωB97M-V). D3 is the dftd3 library's, with zero damping for RPBE and Becke–Johnson damping for HSE06. The free adsorbate is in a box, at Γ, relaxed from a conformer that the learned potential OrbMol chose. The DFT code's cutoffs are the middle of a smooth edge, and its single points have its search for lower electronic states. The slab's runs have no spin, and that with the adsorbate was tested for a magnetic state.", "slab": "The slab was cut from a glass that the learned potential PET-MAD-S 1.6 quenched from the melt, and that r²SCAN+rVV10 relaxed to zero stress. Its lower part is held, and the cut bonds there are capped with H or OH. That potential chose which silanols to condense, and annealed the top, and r²SCAN+rVV10 then chose among several forms. Its cell has 60 O, 29 Si and 12 H, and one adsorbate on one side, which is 0.69 per nm².", "search": "The learned potential PET-MAD with D3 proposed poses from 80 starts and 48 further moves, and a second search proposed other sites for a product. DFT took a few steps in 10 trials, and went on to relax 7. The search was for the whole molecule, and didn't look for its reactions, whose products may lie much lower. Starts were put in contact, so a barrier may lie between the gas and a structure here.", "known_errors": "Against 14 measured energies of small molecules on hydroxylated silica, r²SCAN+rVV10 failed our check. It missed them by 0.51 eV on average (95% of their mean), mostly binding too strongly, and changes between like cases by 0.30 eV (326%). The other methods' errors in the energies were 83% in rev-vdW-DF2, 78% in RPBE-D3, 101% in HSE06-D3 and 93% in ωB97M-V. All but one of those cases set a powder against the best site of a small patch of glass, which has deep hollows and strained Si. They leave out additions across a Si–O bond, by a rule made after the first results. On quartz, the one crystal, r²SCAN+rVV10's error was 5%. In 76 adsorptions of molecules on silicon and, less often, its oxide and nitride, mostly weak ones, the mean differences from our values corrected to CCSD(T) were 8% (0.05 eV) for r²SCAN+rVV10, 10% for rev-vdW-DF2, 12% for ωB97M-V, 15% for RPBE-D3 and 17% for HSE06-D3. In 70 random cases, two searches that were at least as thorough as this one differed by over 0.05 eV in five (by up to 1.2 eV, or about 50%), and in a sixth only one of them found a minimum with the molecule whole. So a lower structure is missed in a few per cent or more. In 25 cases, 1.3 to 2 times the area moved the energy by 0.02 eV on average (1%), and 0.19 at most. In 27 cases on nine crystalline faces, a slab half as thick again moved it by 0.01 eV on average (1%) and 0.08 at most, but on rutile TiO₂(110) the thickness moved it by up to 0.3 eV (12%). ", "notes": ["This is one patch of 1.5 nm² of one glass, whose sites differ from each other and from other patches'. It has strained small rings, and hollows about 5 Å deep.", "The energies here count from a higher, metastable form."], "adsorption_energy_eV": {"r²SCAN+rVV10": -0.96, "rev-vdW-DF2": -0.96, "RPBE-D3": -0.97, "HSE06-D3": -0.99, "ωB97M-V": -0.88}, "agreement": "The 5 functionals agree on the sign. They span 0.11 eV, or 11% of r²SCAN+rVV10's value.", "lower_product_from_another_start": {"about": "So in r²SCAN+rVV10 the whole adsorbate is at best metastable. The barrier to this wasn't calculated and may be high, and other products may lie lower.", "binding": "It has become C2H8N (with H from the slab, with no bond to the surface). Within the slab 1 O–H bond opened.", "energy_from_the_same_zero_eV": {"r²SCAN+rVV10": -1.06, "rev-vdW-DF2": -1.09, "RPBE-D3": -1.05, "HSE06-D3": -1.07, "ωB97M-V": -0.94}}, "log10_of_the_desorption_rate_per_s": {"about": "Only an estimate, which takes the binding energy for the barrier. Its prefactor of 1e16 per second is assumed, and could be off by two or three powers of ten. Each 0.1 eV of error in the energy is about another, and r²SCAN+rVV10 mostly binds too strongly, so the true rate is probably higher, and may lie outside the range. A reaction may come first.", "150 °C": {"r²SCAN+rVV10": 5, "range_over_the_functionals": [4, 6]}, "300 °C": {"r²SCAN+rVV10": 8, "range_over_the_functionals": [7, 8]}}, "in_r²SCAN+rVV10": {"geometry": {"about": "A bond here is a distance within 0.4 Å of the sum of two covalent radii, or 0.3 Å with H.", "binding": "No atom of it is within bonding distance of the surface. It accepts 1 hydrogen bond.", "hydrogen_bonds_ang": [{"surface O–H···N": 1.5}], "height_of_its_lowest_C_over_the_outermost_O_ang": -0.37, "its_most_changed_bonds_free_and_adsorbed_ang": {"C–N": [[1.452, 1.47], [1.452, 1.469]]}, "largest_move_in_the_slab_but_for_H_ang": {"O": 0.21}, "shortest_distance_to_its_periodic_images_ang": 8.56}, "parts_of_the_energy_eV": {"straining_the_slab": 0.34, "straining_the_adsorbate": 0.02, "joining_the_two_in_those_shapes": -1.32}, "rVV10's_term_within_the_whole_eV": -0.2, "bader_charges_e": {"net_on_the_adsorbate's_atoms": 0.13, "at_its_closest_bonds_before_and_after": {"surface H (which had bonds to 1 O)": [0.62, 0.62], "adsorbate N (which had bonds to 2 C and 1 H)": [-1.03, -1.05]}}, "dipole_of_the_free_adsorbate_debye": 0.97, "shift_of_the_vacuum_level_on_adsorption_eV": -0.41, "structure": {"about": "In Å, from the slab's nearest atom, with z along the outward normal.", "cell_ang": [[12.048, 0.0, 0.0], [-0.184, 12.041, 0.0], [0.0, 0.0, 32.0]], "adsorbate": ["C 2.25 0.45 0.71", "N 1.27 -0.62 0.52", "C 1.79 -1.72 -0.31", "H 1.83 1.23 1.33", "H 3.18 0.08 1.16", "H 2.50 0.88 -0.26", "H 1.02 -1.00 1.43", "H 1.03 -2.49 -0.42", "H 2.70 -2.15 0.11", "H 2.03 -1.32 -1.30"], "nearest_atoms_of_the_slab": ["H 0.00 0.00 0.00", "O -0.92 -3.99 -0.28", "O 1.68 -0.21 -3.48", "O -0.89 0.49 -0.32", "O 1.96 2.38 -2.41", "H -1.37 -3.62 0.48", "O 1.94 -2.87 -3.89", "O 0.14 2.96 -0.70", "Si 1.28 -1.48 -4.45", "O -1.33 -2.98 -2.70", "Si 1.15 3.66 -1.75", "Si 1.15 1.34 -3.39", "Si -1.79 -4.11 -1.64", "Si -0.86 1.78 -1.27", "O -0.35 1.38 -2.80"]}}, "orbital_levels_from_the_vacuum_eV": {"about": "A thin slab's edges differ from a thick crystal's, and may be those of either face. An empty level within 1.2 eV of the vacuum is left out.", "r²SCAN+rVV10": {"clean_slab_over_the_whole_zone": {"highest_filled": -8.15, "lowest_empty": -1.94}, "free_adsorbate": {"highest_filled": -5.28}, "with_the_adsorbate_on_the_mesh": {"highest_filled": -6.86, "lowest_empty": -1.5, "shares_of_those_on_the_adsorbate": [0.73, 0.04]}}, "HSE06": {"clean_slab_over_the_whole_zone": {"highest_filled": -9.09, "lowest_empty": -1.75}, "free_adsorbate": {"highest_filled": -6.07}, "with_the_adsorbate_on_the_mesh": {"highest_filled": -7.61, "lowest_empty": -1.3, "shares_of_those_on_the_adsorbate": [0.74, 0.07]}}}, "runs_below": "They are those on the slab with its adsorbate, and any that ran out of memory. The references' had like inputs, and are left out with their warnings. The first steps were stopped after six on purpose, which the DFT code can call a failure.", "run_times": ["search for poses with the learned potential PET-MAD-S 1.6.0 and D3 (111 atoms): 1,786 s on 16 vCPUs (AMD EPYC).", "r²SCAN+rVV10 first steps from several poses in the DFT code, 3 runs (111 atoms): 240 to 456 s each on 8 vCPUs (AMD EPYC).", "r²SCAN+rVV10 relaxation, 7 runs (111 atoms): 97 to 551 s each on 8 vCPUs (AMD EPYC, Intel Xeon).", "relaxations with a learned potential, and not DFT (111 atoms): 16 s on one shared H100.", "r²SCAN+rVV10 single point, 3 runs (111 atoms): 143 to 240 s each on 8 vCPUs (AMD EPYC).", "rev-vdW-DF2 and RPBE single points, 2 runs (111 atoms): 47 to 56 s each on 8 vCPUs (AMD EPYC).", "HSE06 single point, 2 runs (111 atoms): 14 to 17 s each on one H200.", "ωB97M-V single point, 2 runs (111 atoms): 22 to 32 s each on one H200."]}